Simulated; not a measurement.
{"formula": "LiMnVF6", "space_group": "P4_2nm", "property": "lattice thermal conductivity", "of": {"temperature_K": 300}, "method": {"name": "the phonons' Boltzmann equation with three-phonon, four-phonon and isotope scattering but none by spins, and wave-like tunnelling between branches, on forces from r²SCAN+U", "program": "The DFT code, phono3py 4.13 and FourPhonon 1.3, with our own scripts for the force constants", "known_error": "In our test of r²SCAN near 300 K on 7 crystals with such strongly damped phonons, it was typically a factor of 1.4 from the measured value, and mostly too low. None of those was a metal or a magnet, or held hydrogen."}, "notes": ["The conductivity is a mean over directions, for the perfect lattice as it is at 0 K, whether or not that survives to this temperature.", "The force constants were fitted to the forces in 78 randomly displaced supercells, with Born charges found by perturbation theory with PBEsol+U, on the crystal as relaxed in that, with a U of 3.9 eV on Mn and 2.4 eV on V.", "The forces are those of the antiferromagnetic state that was calculated, at 0 K. Heat that the spins carry is left out, and so is their scattering of phonons. That scattering would lower the lattice's part, above all where the spins are disordered. In our test at 300 K, MnF₂, MnO and MnTe, and NiO and Fe₂O₃ with a U, came out at 0.7 to 1.4 times their measured conductivities, but Cr₂O₃ at 3.4 times.", "The strongest bonds set the cubic forces' share, which says little of a loosely held atom.", "The carriers' medians are weighted by the heat that each mode carries, and that of the free path needn't be the product of the other two. These medians follow whichever modes still carry the heat, so more scattering can raise them.", "Branches are counted from the lowest at each wavevector.", "The phonons' mesh has 405 wavevectors, and a listed mode's share of the heat is that of all its equivalent wavevectors together. The modes nearest Γ also stand for the longer waves that the mesh misses, so their shares, and those of the lowest frequencies, depend on the mesh.", "Tunnelling between branches is in the conductivity, and is left out of the shares of the heat and of the medians.", "An element's sites are numbered in the order in which the structure lists them.", "The heat capacity and the diffusivity too are the vibrations' alone.", "Wavevectors q are in the reciprocal axes of the conventional cell.", "The remaining notes are on the crystal's structure and ground state.", "A real form can lie above another if it is made at high pressure or temperature. DFT can also misrank two forms, as r²SCAN puts rutile above anatase, and hcp Co above bcc.", "In our tests on five chlorides and bromides, the gap in r²SCAN with a U was up to 1.5 eV too narrow. We have tested no fluoride, whose gap may be several eV too narrow.", "r²SCAN+U can choose the wrong magnetic order, or give one to a crystal that really has none."], "caution": "Some of these results are doubtful; see the notes after them.", "structure": {"cell": {"a": 4.722, "c": 9.406}, "sites": [["Li", "2a", 0, 0, 0], ["Mn", "2a", 0, 0, 0.3339], ["V", "2a", 0, 0, 0.6676], ["F", "4c", 0.1885, 0.1885, 0.8272], ["F", "4c", 0.1965, 0.1965, 0.5128], ["F", "4c", 0.2107, 0.2107, 0.1648]], "relaxed_in": "r²SCAN+U (U = 1.7 eV on Mn and 1 eV on V)", "starting_structure": "a measured one from the Crystallography Open Database"}, "values": {"conductivity_W_per_m_K": 2.4, "conductivity_by_axis_W_per_m_K": {"a": 2.5, "b": 2.5, "c": 2.3}, "isotopically_pure_conductivity_W_per_m_K": 2.4, "conductivity_in_100_nm_grains_W_per_m_K": 2.2, "conductivity_by_axis_within_one_100_nm_grain_W_per_m_K": {"a": 2.2, "b": 2.2, "c": 2.0}, "frequency_below_which_heat_is_carried_in_100_nm_grains_cm-1": {"50%": 70, "90%": 213}, "percent_of_heat_by_the_lowest_three_branches_in_100_nm_grains": 59, "lattice_thermal_diffusivity_mm2_per_s": 0.81, "isochoric_heat_capacity_MJ_per_m3_K": 3.0, "heat_carriers": {"median_free_path_nm": 9.5, "median_speed_km_per_s": 2.6, "median_lifetime_ps": 3.1, "percent_of_heat_capacity_that_carries_half_the_heat": 1.1}, "frequency_below_which_heat_is_carried_cm-1": {"50%": 65, "90%": 187}, "percent_of_heat_by_frequency_cm-1": {"0 to 50": 40, "50 to 100": 35, "100 to 150": 12, "150 to 200": 5, "200 to 250": 2, "250 to 300": 2, "300 to 350": 1, "over 350": 5}, "percent_of_heat_by_branch": {"1": 32, "2": 17, "3": 15, "4": 6, "5": 3, "6": 3, "7 to 54": 24}, "modes_that_carry_the_most_heat": [{"branch": 1, "at": "q = (1/9, 0, 1/5)", "equivalent_wavevectors": 8, "frequency_cm-1": 31, "speed_km_per_s": 2.9, "lifetime_ps": 14, "percent_of_heat": 3.9}, {"branch": 3, "at": "q = (1/9, 0, 0)", "equivalent_wavevectors": 4, "frequency_cm-1": 40, "speed_km_per_s": 4.9, "lifetime_ps": 7.2, "percent_of_heat": 3.7}, {"branch": 3, "at": "q = (1/9, 0, 1/5)", "equivalent_wavevectors": 8, "frequency_cm-1": 57, "speed_km_per_s": 5.1, "lifetime_ps": 3.7, "percent_of_heat": 3.4}, {"branch": 1, "at": "q = (1/9, 0, 0)", "equivalent_wavevectors": 4, "frequency_cm-1": 21, "speed_km_per_s": 2.7, "lifetime_ps": 21, "percent_of_heat": 3.3}, {"branch": 1, "at": "q = (2/9, 1/9, 1/5)", "equivalent_wavevectors": 16, "frequency_cm-1": 47, "speed_km_per_s": 3.1, "lifetime_ps": 5.2, "percent_of_heat": 2.6}, {"branch": 1, "at": "q = (1/9, 1/9, 1/5)", "equivalent_wavevectors": 8, "frequency_cm-1": 29, "speed_km_per_s": 2.4, "lifetime_ps": 14, "percent_of_heat": 2.6}, {"branch": 1, "at": "q = (1/9, 1/9, 0)", "equivalent_wavevectors": 4, "frequency_cm-1": 22, "speed_km_per_s": 2.0, "lifetime_ps": 34, "percent_of_heat": 2.5}, {"branch": 3, "at": "q = (0, 0, 1/5)", "equivalent_wavevectors": 2, "frequency_cm-1": 43, "speed_km_per_s": 6.0, "lifetime_ps": 6.4, "percent_of_heat": 2.1}], "heat_capacity_weighted_anharmonic_linewidth_percent_of_frequency": 6.4, "cubic_forces_at_classical_thermal_displacements_percent_of_harmonic": 21, "four_phonon_percent_of_heat_carrying_phonons_scattering": 11, "tunnelling_percent_of_conductivity": 27}, "ground_state": {"method": "r²SCAN+U", "program": "dft", "energy_above_hull_meV_per_atom": 8, "magnetic_order": "antiferromagnetic"}, "notes_on_the_results": {"notes": ["The conductivity would be 10% higher without four-phonon scattering, and unchanged in the relaxation-time approximation.", "Our own correction for the longest sound waves, which phono3py's mesh samples poorly, gives 10% of the conductivity.", "The grains' walls are taken to scatter every phonon. The conductivity in grains includes 0.66 W/(m K) of tunnelling, which was calculated again with the walls' scattering added to the modes' widths. The values by axis within one grain include tunnelling.", "Tunnelling isn't calculated again for the mean values without four-phonon scattering and with one isotope of each element, but is held at 0.66 W/(m K).", "By the fitted force constants, the lowest optical mode at Γ is 59 cm⁻¹, moving the atoms mostly perpendicular to c, with 100% of its kinetic energy on F (38% on F3 and 35% on F1); and the lowest mode of the waves that double the cell, at Z, is 43 cm⁻¹, moving the atoms mostly perpendicular to c, with 47% of its kinetic energy on F (18% on F3 and 16% on F2), 28% on Mn and 23% on V. A mode can be low because its atoms are heavy, so these shares needn't show which atom is held most loosely.", "At 300 K its phonons are strongly damped. Heat then also shifts their frequencies, which is left out, and can change the value by a third or more.", "A separate calculation of its harmonic spectrum, by frozen waves, found no imaginary mode at its own wavevectors.", "The remaining notes are on the crystal's structure and ground state.", "The crystal lies 8 meV per atom above another structure of this formula, a measured one (COD 4030184) in space group P321."]}, "run_times": {"this_property": ["Drawing of randomly displaced supercells: 2 s on 4 vCPUs (AMD EPYC).", "r²SCAN+U single point, 82 runs (spin-polarised): from 43 s (54 atoms, 12 k-points) to 5.2 min (90 atoms, 3×3×3 k-mesh) on 16 vCPUs, summing to 2.3 h.", "PBEsol+U single point, 5 runs (18 atoms, spin-polarised): from 10 s (32 k-points, light settings) to 34 s (192 k-points) on 4 vCPUs (AMD EPYC), summing to 90 s.", "PBEsol+U search for the lowest filling of the orbitals, 2 runs (18 atoms, 18 k-points, spin-polarised, light settings): 10 to 28 s each on 4 vCPUs (AMD EPYC).", "PBEsol+U relaxation (18 atoms, 75 k-points, spin-polarised, 5 steps): 14 s on 16 vCPUs (AMD EPYC).", "PBEsol+U single point with band energies, 2 runs (18 atoms, 192 k-points, spin-polarised): 13 s (bands at 32 k-points) and 27 s (bands at 68 k-points) on 16 vCPUs (AMD EPYC).", "PBEsol+U DFPT permittivity and Born charges with their ground state (18 atoms, 64 k-points, further k-points of its own for the field's response, spin-polarised): 78 s on 16 vCPUs (AMD EPYC).", "phono3py and FourPhonon, phonon Boltzmann transport with three-phonon scattering and randomly sampled four-phonon processes, after a fit of force constants to given forces (18 atoms, 405 three-phonon q-points): 2.9 min on 16 vCPUs (AMD EPYC).", "Together these used 38 vCPU-hours."]}}